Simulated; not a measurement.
{"formula": "Zr3FeAu", "space_group": "Fmmm", "property": "a calculation that gave no result", "of": {"calculation": "a calculation of field gradients", "settings": {"element": "Au", "spin_orbit": false}}, "method": {"name": "a calculation of field gradients, for the crystal as relaxed in r²SCAN", "program": "dft"}, "notes": ["The remaining notes are on the crystal's structure and ground state.", "r²SCAN puts the magnetic metals Cr, Fe and Co too low in energy beside many of their compounds, so one that has been made can seem unstable, most of all where that element is among its competing phases."], "caution": "The crystal's structure or ground state is in some doubt; see the notes after the results.", "structure": {"cell": {"a": 5.778, "b": 9.156, "c": 14.964}, "sites": [["Zr", "8i", 0, 0, 0.1947], ["Zr", "16m", 0, 0.1744, 0.3807], ["Fe", "8f", 0.25, 0.25, 0.25], ["Au", "8g", 0.2247, 0, 0]], "relaxed_in": "r²SCAN", "starting_structure": "a calculated one from the Alexandria database"}, "ground_state": {"method": "r²SCAN", "program": "dft", "energy_above_hull_meV_per_atom": 162, "magnetic_order": "antiferromagnetic", "kind_of_order_is_decided_in_this_method": false}, "notes_on_the_results": {"notes": ["The electrons settled in another state when they were calculated again.", "The remaining notes are on the crystal's structure and ground state.", "The magnetic order is undecided, since the lowest states are too close to rank with confidence. DFT often gives a metal weak moments that the real one lacks, so this one's may not be real."]}, "run_times": {"this_calculation": ["r²SCAN single point with electric field gradients (20 atoms, 576 k-points, spin-polarised, 800 eV cutoff): 6.3 min on 16 vCPUs (AMD EPYC)."]}}